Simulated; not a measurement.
{"formula": "Li4CrO(PO4)2", "space_group": "P-1", "property": "electric field gradients and quadrupole couplings", "method": {"name": "r²SCAN+U (U = 1 eV on Cr)", "program": "dft", "known_error": "In our tests on 74 crystals, none a known magnet or with a U, 83 quadrupole couplings lay typically 10% from the measured ones, but small ones can be far off, and in four salts with nearly degenerate d orbitals Fe's Mössbauer splittings were mostly 1.6 to 3 times too large."}, "notes": ["The gradients are for atoms at rest. Vzz is the tensor's principal value of largest size. A coupling is the size of eQVzz/h, for the isotope's tabulated quadrupole moment Q (Stone, IAEA, INDC(NDS)-0833, 2021). A site's number counts its element's sites in the structure's order.", "The gradients are those of the magnetic state, whose order, uneven filling of the orbitals or slight distortion can give a site a gradient or an asymmetry that the structure's symmetry forbids. Where it makes a site's atoms differ, the largest is given. An NQR line leaves out the hyperfine field of that order, which would split it.", "The remaining notes are on the crystal's structure and ground state.", "r²SCAN+U can choose the wrong magnetic order, or give one to a crystal that really has none.", "With a U, an order of the d orbitals can distort a crystal far more than it really does."], "caution": "Some of these results are doubtful; see the notes after them.", "structure": {"cell": {"a": 6.681, "b": 6.951, "c": 7.852, "alpha": 89.53, "beta": 64.87, "gamma": 89.99}, "sites": [["Li", "1a", 0, 0, 0], ["Li", "1d", 0.5, 0, 0], ["Li", "2i", 0.1064, 0.7334, 0.3024], ["Li", "2i", 0.2442, 0.4917, 0.4974], ["Li", "2i", 0.369, 0.8028, 0.7535], ["Cr", "1c", 0, 0.5, 0], ["Cr", "1e", 0.5, 0.5, 0], ["P", "2i", 0.1264, 0.2027, 0.2465], ["P", "2i", 0.3979, 0.2586, 0.7036], ["O", "2i", 0.0112, 0.7412, 0.8669], ["O", "2i", 0.0354, 0.3142, 0.4298], ["O", "2i", 0.1271, 0.9859, 0.2465], ["O", "2i", 0.1796, 0.3798, 0.7602], ["O", "2i", 0.237, 0.5822, 0.0254], ["O", "2i", 0.3448, 0.0674, 0.809], ["O", "2i", 0.3769, 0.2596, 0.1316], ["O", "2i", 0.4363, 0.6231, 0.2431], ["O", "2i", 0.499, 0.2615, 0.4915]], "relaxed_in": "r²SCAN+U (U = 1 eV on Cr)", "starting_structure": "a calculated one from the Materials Project"}, "values": {"sites": {"Li1": {"Vzz_1e21_V_per_m2": 0.172, "asymmetry": 0.51, "Vzz_axis": "at 81° to its shortest bond (to O)", "isotope": "7Li", "quadrupole_coupling_size_MHz": 0.166, "highest_NQR_line_MHz": 0.087}, "Li2": {"Vzz_1e21_V_per_m2": 0.171, "asymmetry": 0.51, "Vzz_axis": "at 81° to its shortest bond (to O)", "isotope": "7Li", "quadrupole_coupling_size_MHz": 0.166, "highest_NQR_line_MHz": 0.086}, "Li3": {"Vzz_1e21_V_per_m2": 0.105, "asymmetry": 0.32, "Vzz_axis": "at 84° to its shortest bond (to O)", "isotope": "7Li", "quadrupole_coupling_size_MHz": 0.101, "highest_NQR_line_MHz": 0.052}, "Li4": {"Vzz_1e21_V_per_m2": -0.044, "asymmetry": 0.28, "Vzz_axis": "at 15° to its shortest bond (to O)", "isotope": "7Li", "quadrupole_coupling_size_MHz": 0.042, "highest_NQR_line_MHz": 0.021}, "Li5": {"Vzz_1e21_V_per_m2": -0.112, "asymmetry": 0.62, "Vzz_axis": "at 24° to its shortest bond (to O)", "isotope": "7Li", "quadrupole_coupling_size_MHz": 0.108, "highest_NQR_line_MHz": 0.058}, "Cr1": {"Vzz_1e21_V_per_m2": 7.1, "asymmetry": 0.55, "isotope": "53Cr", "quadrupole_coupling_size_MHz": 25.8, "highest_NQR_line_MHz": 13.5}, "Cr2": {"Vzz_1e21_V_per_m2": 6.16, "asymmetry": 0.74, "isotope": "53Cr", "quadrupole_coupling_size_MHz": 22.3, "highest_NQR_line_MHz": 12.1}, "P1": {"Vzz_1e21_V_per_m2": -4.05, "asymmetry": 0.4}, "P2": {"Vzz_1e21_V_per_m2": -3.91, "asymmetry": 0.55}, "O1": {"Vzz_1e21_V_per_m2": 9.04, "asymmetry": 0.7, "isotope": "17O", "quadrupole_coupling_size_MHz": 5.6, "highest_NQR_line_MHz": 1.56}, "O2": {"Vzz_1e21_V_per_m2": 8.68, "asymmetry": 0.08, "isotope": "17O", "quadrupole_coupling_size_MHz": 5.37, "highest_NQR_line_MHz": 1.61}, "O3": {"Vzz_1e21_V_per_m2": 8.18, "asymmetry": 0.04, "isotope": "17O", "quadrupole_coupling_size_MHz": 5.07, "highest_NQR_line_MHz": 1.52}, "O4": {"Vzz_1e21_V_per_m2": 8.97, "asymmetry": 0.66, "isotope": "17O", "quadrupole_coupling_size_MHz": 5.55, "highest_NQR_line_MHz": 1.55}, "O5": {"Vzz_1e21_V_per_m2": 1.2, "asymmetry": 0.97, "isotope": "17O", "quadrupole_coupling_size_MHz": 0.743, "highest_NQR_line_MHz": 0.198}, "O6": {"Vzz_1e21_V_per_m2": 9.1, "asymmetry": 0.06, "isotope": "17O", "quadrupole_coupling_size_MHz": 5.63, "highest_NQR_line_MHz": 1.69}, "O7": {"Vzz_1e21_V_per_m2": 9.13, "asymmetry": 0.68, "isotope": "17O", "quadrupole_coupling_size_MHz": 5.65, "highest_NQR_line_MHz": 1.58}, "O8": {"Vzz_1e21_V_per_m2": 8.94, "asymmetry": 0.68, "isotope": "17O", "quadrupole_coupling_size_MHz": 5.53, "highest_NQR_line_MHz": 1.54}, "O9": {"Vzz_1e21_V_per_m2": 8.07, "asymmetry": 0.03, "isotope": "17O", "quadrupole_coupling_size_MHz": 4.99, "highest_NQR_line_MHz": 1.5}}}, "ground_state": {"method": "r²SCAN+U", "program": "dft", "energy_above_hull_meV_per_atom": 38, "magnetic_order": "ferromagnetic", "kind_of_order_is_decided_in_this_method": false}, "notes_on_the_results": {"notes": ["Where the asymmetry is near 1, Vzz's sign and axis say little.", "The remaining notes are on the crystal's structure and ground state.", "The crystal's relaxation began in space group C2/m with 32 atoms in the primitive cell, and didn't keep that symmetry.", "The magnetic order is undecided, since the lowest states are too close to rank with confidence.", "The electrons with a U may settle in several states, and this is the lowest that a search found in this cell.", "In our tests on oxides of tetravalent or pentavalent Cr, so narrow a gap in r²SCAN with a U was typically a quarter of HSE06's. So it may be several times too narrow, though the only one that we could set against measurement was too wide."]}, "run_times": {"this_property": ["r²SCAN+U single point with electric field gradients (32 atoms, 192 k-points, spin-polarised): 2.6 min on 16 vCPUs (Intel Xeon)."]}}